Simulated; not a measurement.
{"formula": "LiYSiO4", "space_group": "P2_1/c", "property": "elastic stiffness", "method": {"name": "r²SCAN, from the stresses under strains of about 1% with the atoms relaxed, at 0 K", "program": "dft", "known_error": "In our tests of r²SCAN on semiconductors and insulators without moments, the bulk modulus was typically 6% from the measured one (167 crystals), and the shear modulus 4%, mostly too high (57)."}, "notes": ["The constants are the independent ones, in Voigt's notation, with x along a and y in the plane of a and b.", "The first three moduli are a polycrystal's, as Hill's means of Reuss's and Voigt's bounds, and they give the sound speeds and the Debye temperature. The hydrostatic bulk modulus is a single crystal's, in the limit of zero pressure. The minimum conductivity is Cahill's estimate of what vibrations alone would carry in the same solid fully disordered, at high temperature, and isn't the crystal's.", "An elastically stable crystal can still have unstable vibrations.", "The remaining notes are on the crystal's structure and ground state.", "The gap in r²SCAN is typically 20 to 30% too narrow, by our tests."], "values": {"bulk_modulus_GPa": 120, "shear_modulus_GPa": 57.3, "young_modulus_GPa": 148, "poisson_ratio": 0.29, "elastically_stable": true, "elastic_constants_GPa": {"C11": 243, "C12": 82.5, "C13": 74.9, "C22": 180, "C23": 79.1, "C33": 193, "C44": 45.4, "C55": 53.4, "C66": 68.1, "C15": 4.7, "C25": 6.9, "C35": -2.5, "C46": -8.0}, "density_g_per_cm3": 3.76, "hydrostatic_bulk_modulus_GPa": 119, "bulk_modulus_bounds_GPa": [119, 121], "shear_modulus_bounds_GPa": [56.0, 58.6], "universal_anisotropy_index": 0.25, "bulk_over_shear_modulus": 2.09, "young_moduli_along_x_y_z_GPa": [195, 134, 150], "linear_compressibilities_along_x_y_z_per_TPa": [2.08, 3.3, 3.02], "longitudinal_sound_speed_km_per_s": 7.22, "transverse_sound_speed_km_per_s": 3.9, "mean_sound_speed_km_per_s": 4.35, "debye_temperature_K": 569, "minimum_lattice_thermal_conductivity_W_per_m_K": 1.6}, "structure": {"cell": {"a": 5.405, "b": 6.181, "c": 10.835, "beta": 113.59}, "sites": [["Li", "4e", 0.0799, 0.1337, 0.4305], ["Y", "4e", 0.4465, 0.6177, 0.6523], ["Si", "4e", 0.0947, 0.6512, 0.3588], ["O", "4e", 0.1843, 0.6633, 0.9747], ["O", "4e", 0.2252, 0.0713, 0.9447], ["O", "4e", 0.2312, 0.1402, 0.2236], ["O", "4e", 0.2393, 0.6613, 0.2518]], "relaxed_in": "r²SCAN", "starting_structure": "a calculated one from the Materials Project"}, "ground_state": {"method": "r²SCAN", "program": "dft", "energy_above_hull_meV_per_atom": 0, "magnetic_order": "none"}, "run_times": {"this_property": ["r²SCAN relaxation in a fixed cell for the elastic constants, 8 runs (28 atoms, 75 k-points, 5 steps): 30 s to 2.6 min each on 4 vCPUs, summing to 10 min.", "r²SCAN relaxation in a fixed cell for the elastic constants (28 atoms, 75 k-points, 3 steps): 3 s on one H100 GPU.", "Together these used 41 vCPU-minutes and 3 s of an H100."]}}